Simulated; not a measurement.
{"material": "amorphous SiO₂/largely crystalline HfO₂ with an oxide layer of 75% Li and 25% Ga", "family": "dipole layers between amorphous silica and largely crystalline hafnia", "design": {"dopant": "Li", "codopant": "Ga", "share": 25}, "added_cations_1e14_per_cm2": {"Ga": 1.81, "Li": 5.44}, "method": "Learned potentials made this structure. NEP89 quenched the two films, and PET-MAD relaxed them, and then, with every mass set to 25 u, melted the middle of the stack at 5000 K, held it at 3200 K for 4.5 ps, cooled it to 1400 K in 9 ps and then to 100 K, and relaxed it. r²SCAN at 500 eV (PAW, Γ point, dipole correction) then relaxed it for up to 12 steps, towards 0.12 eV/Å. Atoms tagged 0 stayed where the potentials put them, and those tagged 2 moved as one body. The undoped stacks' and crystalline oxides' values were calculated beforehand in the DFT code, with the same PAW files. A threshold shift is the vacuum step of a blank, which is the same stack with a layer of HfO₂, less this stack's.", "check_against_measurements": "This method missed its check: for six elements, differences between mean shifts were 0.32 V off, where 0.25 was allowed and predicting no change gives 0.44. That supports a large change's direction, and not its size. The other quantities are unchecked. No measured shift was compared for Ga. No measured shift was compared for Li.", "limits": "There is no silicon channel, gate metal or fixed charge, and the layer was put at the interface by hand. The potentials have no explicit long-range electrostatics. PET-MAD's energies favour large dipoles more than r²SCAN's do, so it probably exaggerates differences between layers. The slab's free faces can set its gap. The melt's height is fixed by an assumed volume for each oxide, which the added thickness mostly repeats.", "note": "This is one small glass. Its step scatters from glass to glass by 0.6 to 1.2 V, depending on the layer, so only the mean of many is a prediction. A state's shares are as the DFT code divides it among the atoms, and another division would give other shares.", "zero_of_the_shifts": "The blank only adds HfO₂ to HfO₂, which should shift nothing, yet its vacuum step lies 0.26 ± 0.05 V from that of the stack with no layer, for an unknown cause. So the zero of these shifts is unsure by about that much, and those from the blank were mostly more negative than the measured ones.", "threshold_shift_of_all_cells_V": {"mean": -0.715, "standard_error": 0.075, "cells": 126, "mean_from_the_stack_with_no_layer": -0.449}, "r2SCAN": {"vacuum_step_hafnia_less_silica_eV": -0.497, "slab_gap_eV": 3.973, "highest_filled_state_shares": {"Si": 0.0, "O": 0.95, "Hf": 0.05, "Ga": 0.0, "Li": 0.0}, "lowest_empty_state_shares": {"Si": 0.03, "O": 0.49, "Hf": 0.3, "Ga": 0.15, "Li": 0.03}, "threshold_shift_V": -1.336, "largest_force_left_eV_per_angstrom": 0.095, "dopants": {"Ga": {"effective_coordination_number": 3.85, "oxygen_bond_angstrom": 1.84, "share_of_its_oxygens_on_Si": 0.62, "share_of_its_oxygens_on_Hf": 0.75}, "Li": {"effective_coordination_number": 3.08, "oxygen_bond_angstrom": 1.93, "share_of_its_oxygens_on_Si": 0.69, "share_of_its_oxygens_on_Hf": 0.62}}, "Si_O_Si_bridges": 38, "oxygens_on_one_Si": 20, "O_O_bonds": 0}, "structure_from_the_learned_potentials": {"cell_angstrom": [10.5, 10.5, 28.0], "elements": "Si O O O O Si O Si O O O O O O O O Si O O O O Si Si O Si Si Si Si O O O O O O O O O Si O O O Si Si O O O Si O Si Si Si Si O O Si O O O O O O O Si Si O O Si Si O Si O O Hf O O O Hf O O Hf O Hf Hf Hf O O O Hf Hf Hf O O O O O O O O O O O Hf O Hf Hf O O O Hf Hf O Hf O Hf O O O O O Hf Hf O O O O O Hf O O O O Hf Hf O Hf O O O O O O O Hf Hf Ga O O Li O Li Ga Li Li O O Li O Li", "tags": "11111001100110100000000001110111011111111100100110011011011010110000000121211111112121121212121212212222112111111121222221222111221221112222122211111111111111", "positions_angstrom": [[1.565, 9.376, 11.338], [6.085, 0.808, 14.387], [8.46, 9.65, 13.363], [1.997, 7.921, 10.783], [4.275, 0.241, 10.528], [8.188, 0.898, 6.977], [1.486, 5.811, 5.328], [2.214, 0.261, 13.727], [7.514, 5.171, 11.888], [5.612, 6.841, 7.325], [10.018, 4.666, 8.587], [5.632, 3.459, 10.828], [9.669, 4.617, 13.79], [2.063, 1.444, 7.948], [8.641, 9.053, 10.605], [3.98, 1.221, 6.0], [5.26, 0.381, 6.57], [0.76, 6.857, 7.644], [5.217, 0.581, 8.171], [10.128, 4.132, 6.081], [8.543, 2.496, 7.304], [6.962, 6.324, 8.123], [1.515, 7.2, 6.237], [6.756, 0.891, 6.165], [4.861, 9.972, 9.279], [1.777, 6.421, 11.274], [9.442, 2.257, 10.677], [6.853, 4.394, 15.991], [9.312, 0.175, 6.003], [6.731, 9.035, 15.391], [0.61, 6.751, 14.961], [3.081, 5.813, 12.081], [3.102, 7.544, 6.451], [10.283, 3.164, 11.69], [3.64, 1.023, 13.845], [2.578, 9.656, 12.561], [6.239, 9.33, 9.85], [0.303, 5.727, 13.789], [1.606, 10.421, 10.13], [10.313, 1.679, 9.408], [6.654, 5.449, 9.462], [3.104, 5.187, 13.63], [1.259, 4.335, 6.042], [4.125, 8.691, 8.586], [1.572, 5.543, 9.942], [7.865, 5.227, 7.258], [2.407, 1.551, 6.318], [5.917, 6.615, 13.677], [7.3, 5.837, 13.39], [0.943, 5.465, 8.465], [9.067, 4.085, 7.336], [7.722, 9.148, 9.291], [8.144, 4.531, 16.895], [0.387, 9.993, 7.867], [9.116, 9.893, 11.917], [0.268, 3.219, 18.303], [1.448, 0.438, 5.622], [8.89, 0.964, 11.516], [5.735, 3.065, 18.456], [7.754, 7.709, 8.556], [8.188, 3.243, 10.191], [8.077, 10.421, 8.322], [6.958, 4.284, 10.578], [5.369, 9.971, 15.029], [0.643, 8.482, 5.685], [5.111, 9.277, 6.246], [0.287, 9.986, 6.244], [4.492, 8.036, 7.129], [2.027, 2.975, 5.584], [0.948, 0.635, 8.868], [1.867, 4.512, 7.545], [0.458, 6.306, 12.235], [8.484, 9.789, 21.133], [8.286, 2.66, 19.074], [4.603, 9.782, 22.62], [8.984, 8.316, 16.495], [1.881, 2.85, 17.256], [1.761, 10.119, 15.136], [0.204, 6.003, 17.739], [2.563, 9.871, 17.037], [6.057, 7.61, 17.309], [4.637, 8.165, 18.636], [0.649, 1.027, 22.23], [6.635, 1.456, 18.821], [7.369, 1.04, 20.85], [1.033, 2.639, 15.482], [2.598, 4.859, 17.132], [5.901, 1.035, 22.244], [5.069, 7.181, 15.415], [3.241, 6.273, 21.139], [3.52, 7.849, 16.772], [1.794, 9.775, 22.658], [4.571, 8.857, 14.217], [4.604, 6.276, 22.621], [3.821, 6.322, 19.02], [1.796, 6.272, 22.658], [3.768, 2.687, 16.406], [7.049, 6.288, 22.672], [1.799, 2.773, 22.657], [9.187, 1.621, 14.704], [4.654, 4.532, 20.656], [0.652, 8.025, 22.235], [4.65, 1.03, 20.658], [0.651, 4.525, 22.234], [0.034, 2.747, 13.791], [4.545, 10.371, 16.367], [4.606, 2.784, 22.613], [1.594, 4.618, 13.794], [4.633, 2.45, 14.773], [9.928, 7.822, 18.43], [4.16, 3.983, 13.54], [9.329, 4.505, 18.473], [1.128, 1.238, 13.091], [1.799, 6.594, 16.585], [9.896, 1.039, 20.646], [3.103, 2.979, 19.003], [9.901, 8.034, 20.651], [4.654, 8.024, 20.661], [9.854, 9.788, 22.604], [5.9, 4.535, 22.246], [8.487, 6.288, 21.139], [1.392, 0.858, 17.569], [7.372, 8.036, 20.854], [7.049, 2.786, 22.666], [7.046, 9.786, 22.663], [1.168, 8.389, 17.529], [4.286, 4.413, 18.345], [8.757, 9.466, 18.897], [2.123, 1.025, 20.842], [9.855, 6.283, 22.612], [5.494, 5.201, 16.415], [8.485, 2.789, 21.135], [3.24, 9.776, 21.141], [7.468, 0.709, 17.057], [7.34, 9.209, 17.456], [8.597, 6.389, 19.054], [9.898, 4.537, 20.65], [2.127, 8.023, 20.849], [7.371, 4.542, 20.855], [2.123, 4.524, 20.844], [3.297, 9.612, 18.934], [9.857, 2.785, 22.606], [5.902, 8.032, 22.248], [3.239, 2.776, 21.136], [8.472, 8.395, 14.674], [3.324, 6.255, 14.804], [6.424, 2.819, 15.804], [4.402, 10.033, 12.252], [0.133, 9.364, 12.044], [4.27, 4.293, 11.573], [7.58, 1.446, 15.364], [5.032, 1.885, 10.135], [0.119, 1.396, 18.977], [6.043, 9.844, 18.85], [8.517, 6.864, 13.718], [9.506, 4.872, 11.735], [7.2, 4.614, 14.429], [0.313, 0.854, 15.847]]}, "structure_after_r2SCAN": {"cell_angstrom": [10.5, 10.5, 28.0], "elements": "Si O O O O Si O Si O O O O O O O O Si O O O O Si Si O Si Si Si Si O O O O O O O O O Si O O O Si Si O O O Si O Si Si Si Si O O Si O O O O O O O Si Si O O Si Si O Si O O Hf O O O Hf O O Hf O Hf Hf Hf O O O Hf Hf Hf O O O O O O O O O O O Hf O Hf Hf O O O Hf Hf O Hf O Hf O O O O O Hf Hf O O O O O Hf O O O O Hf Hf O Hf O O O O O O O Hf Hf Ga O O Li O Li Ga Li Li O O Li O Li", "tags": "11111001100110100000000001110111011111111100100110011011011010110000000121211111112121121212121212212222112111111121222221222111221221112222122211111111111111", "positions_angstrom": [[1.582, 9.439, 11.338], [6.183, 0.967, 14.273], [8.468, 9.748, 13.315], [2.001, 8.004, 10.726], [4.266, 0.217, 10.534], [8.188, 0.898, 6.977], [1.486, 5.811, 5.328], [2.296, 0.41, 13.642], [7.569, 5.264, 11.82], [5.612, 6.841, 7.325], [10.018, 4.666, 8.587], [5.666, 3.493, 10.889], [9.726, 4.714, 13.721], [2.063, 1.444, 7.948], [8.66, 9.091, 10.587], [3.98, 1.221, 6.0], [5.26, 0.381, 6.57], [0.76, 6.857, 7.644], [5.217, 0.581, 8.171], [10.128, 4.132, 6.081], [8.543, 2.496, 7.304], [6.962, 6.324, 8.123], [1.515, 7.2, 6.237], [6.756, 0.891, 6.165], [4.861, 9.972, 9.279], [1.804, 6.507, 11.225], [9.462, 2.314, 10.621], [6.909, 4.544, 15.9], [9.312, 0.175, 6.003], [6.798, 9.187, 15.324], [0.639, 6.885, 14.901], [3.127, 5.95, 12.029], [3.102, 7.544, 6.451], [10.307, 3.248, 11.601], [3.74, 1.143, 13.722], [2.593, 9.71, 12.555], [6.241, 9.326, 9.84], [0.339, 5.843, 13.738], [1.625, 10.486, 10.137], [10.313, 1.702, 9.354], [6.62, 5.446, 9.439], [3.158, 5.347, 13.587], [1.259, 4.335, 6.042], [4.125, 8.691, 8.586], [1.598, 5.588, 9.921], [7.865, 5.227, 7.258], [2.407, 1.551, 6.318], [5.981, 6.749, 13.603], [7.354, 5.961, 13.311], [0.943, 5.465, 8.465], [9.067, 4.085, 7.336], [7.723, 9.153, 9.288], [8.207, 4.735, 16.785], [0.387, 9.993, 7.867], [9.134, 9.964, 11.879], [0.328, 3.436, 18.175], [1.448, 0.438, 5.622], [8.916, 1.026, 11.462], [5.806, 3.265, 18.351], [7.754, 7.709, 8.556], [8.192, 3.276, 10.138], [8.077, 10.421, 8.322], [6.982, 4.313, 10.57], [5.459, 10.138, 14.909], [0.643, 8.482, 5.685], [5.111, 9.277, 6.246], [0.287, 9.986, 6.244], [4.492, 8.036, 7.129], [2.027, 2.975, 5.584], [0.948, 0.635, 8.868], [1.867, 4.512, 7.545], [0.489, 6.402, 12.179], [8.574, 10.011, 21.027], [8.357, 2.878, 18.964], [4.694, 10.004, 22.513], [9.054, 8.464, 16.428], [1.948, 3.023, 17.166], [1.822, 10.321, 15.065], [0.305, 6.204, 17.679], [2.633, 10.067, 16.95], [6.133, 7.777, 17.238], [4.707, 8.363, 18.534], [0.74, 1.249, 22.124], [6.715, 1.662, 18.722], [7.459, 1.262, 20.744], [1.1, 2.786, 15.385], [2.682, 5.033, 17.014], [5.991, 1.257, 22.137], [5.144, 7.358, 15.339], [3.331, 6.495, 21.033], [3.601, 8.049, 16.664], [1.885, 9.997, 22.551], [4.684, 9.021, 14.077], [4.694, 6.498, 22.515], [3.863, 6.533, 18.913], [1.886, 6.494, 22.552], [3.814, 2.805, 16.284], [7.139, 6.51, 22.565], [1.889, 2.995, 22.551], [9.27, 1.718, 14.625], [4.744, 4.754, 20.55], [0.742, 8.247, 22.128], [4.74, 1.252, 20.552], [0.741, 4.747, 22.127], [0.1, 2.848, 13.709], [4.624, 10.538, 16.24], [4.697, 3.006, 22.506], [1.656, 4.77, 13.753], [4.708, 2.582, 14.678], [10.022, 8.029, 18.344], [4.22, 4.148, 13.494], [9.398, 4.726, 18.367], [1.238, 1.39, 12.96], [1.877, 6.776, 16.503], [9.987, 1.261, 20.54], [3.177, 3.201, 18.896], [9.991, 8.256, 20.544], [4.744, 8.246, 20.555], [9.944, 10.01, 22.498], [5.99, 4.757, 22.139], [8.577, 6.51, 21.033], [1.447, 1.04, 17.495], [7.462, 8.258, 20.747], [7.14, 3.008, 22.559], [7.136, 10.008, 22.556], [1.256, 8.582, 17.428], [4.356, 4.625, 18.248], [8.855, 9.686, 18.796], [2.213, 1.247, 20.736], [9.945, 6.505, 22.506], [5.561, 5.376, 16.313], [8.575, 3.011, 21.028], [3.33, 9.998, 21.034], [7.545, 0.886, 16.967], [7.417, 9.393, 17.383], [8.673, 6.609, 18.951], [9.988, 4.759, 20.544], [2.217, 8.245, 20.743], [7.461, 4.764, 20.749], [2.213, 4.746, 20.738], [3.386, 9.829, 18.829], [9.947, 3.007, 22.5], [5.992, 8.254, 22.142], [3.329, 2.998, 21.029], [8.527, 8.5, 14.623], [3.387, 6.448, 14.723], [6.488, 2.966, 15.737], [4.449, 9.952, 12.25], [0.148, 9.434, 12.032], [4.365, 4.474, 11.574], [7.65, 1.601, 15.27], [4.95, 1.917, 10.267], [0.082, 1.605, 18.806], [6.13, 10.032, 18.767], [8.582, 6.978, 13.638], [9.543, 4.947, 11.7], [7.254, 4.73, 14.334], [0.379, 1.004, 15.788]]}, "run_times": ["melt and quench of 2 cells with the learned potential PET-MAD, 64 runs (158 atoms): 2,067 to 6,569 s each on 4 vCPUs (AMD EPYC, Intel Xeon).", "r²SCAN relaxation, 126 runs (158 atoms): 96 to 869 s each on 16 vCPUs (AMD EPYC, Intel Xeon).", "HSE06 single point, 4 runs (158 atoms): 362 to 880 s each on 16 vCPUs (AMD EPYC, Intel Xeon)."]}